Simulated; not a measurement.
{"formula": "SrAg2Ge2", "space_group": "I4/mmm", "property": "surface energy and work function", "of": {"face": "(0 0 1)", "termination": "half a plane of Ag, with Ge at 1.46 Å beneath it as cut"}, "method": {"name": "r²SCAN on a slab", "program": "dft", "known_error": "In our r²SCAN tests, work functions were 0.2 eV too low on average and up to 0.7 (37 faces of 16 crystals), and five elements' mean surface energies within 21% of measurement; compounds' are untested."}, "notes": ["The surface stress is rough: in our test on one face of a metal, it went from 0.8 to 1.9 N/m with the mesh and the thickness.", "The cut leaves half of one plane on each side, and a face that ends in a whole plane can have very different values.", "The cut breaks 20.0 Ag–Ge (2.67 Å), 20.0 Sr–Ag (3.50 Å) and 10.0 Ag–Ag (3.16 Å) bonds per nm², for the two new faces together.", "The slab is bare and stoichiometric. A learned potential (PET-OMat) chose its cut and starting positions, from which r²SCAN relaxed it. A reconstruction may have been missed, and no other thickness was tried."], "structure": {"cell": {"a": 4.469, "c": 10.766}, "sites": [["Sr", "2a", 0, 0, 0], ["Ag", "4d", 0, 0.5, 0.25], ["Ge", "4e", 0, 0, 0.3861]], "relaxed_in": "r²SCAN", "starting_structure": "a measured one from the Crystallography Open Database", "slab": {"atoms": 30, "thickness_A": 16.1, "surface_cell": {"a": 6.32, "b": 6.32, "gamma": 90.0}}}, "values": {"surface_energy_J_per_m2": 1.03, "work_function_eV": 4.13, "tensile_surface_stress_averaged_over_directions_N_per_m": 0.2, "outer_atoms_move_out_from_slab_middle_A": {"Ag": -0.39}}, "ground_state": {"method": "r²SCAN", "program": "dft", "energy_above_hull_meV_per_atom": 0, "magnetic_order": "none"}, "notes_on_the_results": {"notes": ["Another cut of this face gives 1.04 J/m², as the mean of its two sides."]}, "run_times": {"this_property": ["The learned potential PET-OMat, first guess at the structure, which DFT may not use (5 atoms): 8 s on 4 vCPUs (AMD EPYC).", "The learned potential PET-OMat, screening and relaxations of candidate slabs, 3 runs (at most 112 atoms): from 32 s (1 face) to 2.9 min (12 faces) on 16 vCPUs, summing to 4.0 min.", "r²SCAN relaxation in a fixed cell, 5 runs (cell with vacuum): from 12 s (15 atoms, 81 k-points, 4 steps) to 80 s (20 atoms, 81 k-points, 6 steps) on 16 vCPUs (AMD EPYC), summing to 4.3 min.", "r²SCAN single point, 7 runs: from 14 s (15 atoms, 169 k-points, cell with vacuum) to 1.7 min (10 atoms, 1,008 k-points) on 16 vCPUs, summing to 6.4 min.", "r²SCAN single point, 3 runs (5 atoms): from 16 s (13×13×13 k-mesh) to 63 s (1,944 k-points) on 4 vCPUs (AMD EPYC), summing to 2.1 min.", "Together these used 4.1 vCPU-hours.", "These runs were for 5 cuts of its faces together."]}}